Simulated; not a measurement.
{"formula": "Tl2ZnSnS4", "space_group": "I-42m", "property": "relaxed structure and formation energy", "method": {"name": "r²SCAN+rVV10", "program": "our DFT code", "known_error": "On compounds with a large volume per atom in our tests, it missed measured formation enthalpies by 0.06 eV per atom and volumes by 1.7% on average. Its competing phases and elements may have used any of our builds. Put on one zero, their energies agreed within 0.13 meV per atom in nine of ten, but about one magnetic run in fifty ended in another state."}, "notes": ["A learned potential took the relaxation's first steps, and DFT finished it. No distortion of lower symmetry was looked for, except any that an order of spins or orbitals brings, so the crystal may be unstable against one.", "The values with spin–orbit coupling rest on a further run, with no atom moved. All the others leave it out. In our tests on six compounds, our DFT code and VASP differed by 0.01 eV per atom on average in the coupling's effect on the formation energy.", "The hull is built from a list of measured and predicted phases of these elements, in the same method. Most of those were relaxed by a learned potential and then loosely by DFT, which in a few left the potential's cell as it was.", "Without spin–orbit coupling, which lowers free atoms of Tl, Pb, Bi and Po, the cohesive energy is too high.", "Our list of phases has no other structure of this formula, so none was compared.", "Without spin–orbit coupling, a narrow gap in r²SCAN+rVV10 of a compound of Sb, Te, Hg or Tl can be too wide as well as too narrow.", "With spin–orbit coupling a gap in r²SCAN+rVV10 is usually too narrow, so it needn't be nearer the real one than the gap without."], "structure": {"cell": {"a": 7.788, "c": 6.404}, "sites": [["Tl", "4c", 0, 0.5, 0], ["Zn", "2a", 0, 0, 0], ["Sn", "2b", 0, 0, 0.5], ["S", "8i", 0.1624, 0.1624, 0.2465]], "relaxed_in": "r²SCAN+rVV10", "before_relaxation": {"source": "a calculated one, made by putting other elements into a structure from the Materials Project or the Crystallography Open Database and relaxing it with the learned potential PET-OMat", "space_group": "I-42m", "cell": {"a": 7.976, "c": 6.526}, "sites": [["Tl", "4c", 0, 0.5, 0], ["Zn", "2a", 0, 0, 0], ["Sn", "2b", 0, 0, 0.5], ["S", "8i", 0.1591, 0.1591, 0.2473]]}}, "values": {"formation_energy_eV_per_atom": -0.603, "energy_above_hull_meV_per_atom": 30, "cohesive_energy_eV_per_atom": 3.37, "band_gap_eV": 1.01, "gap_is_direct": true, "least_direct_gap_eV": 1.01, "density_g_per_cm3": 6.16, "volume_Å3_per_atom": 24.28, "magnetic_order": "none", "formation_energy_with_spin_orbit_eV_per_atom": -0.562, "band_gap_with_spin_orbit_eV": 0.79, "least_direct_gap_with_spin_orbit_eV": 0.79, "dimensions_of_bonding": 3, "is_polar": false, "nearest_neighbours_Å": {"Zn–S": 2.39, "Sn–S": 2.42, "Tl–Tl": 3.2}, "neighbours": {"Tl": "2 Tl at 3.20 Å and 8 S (4 at 3.32 and 4 at 3.34 Å) [TlS₈ square antiprism]", "Zn": "4 S at 2.39 Å [ZnS₄ tetrahedron, angles 97 to 116°]", "Sn": "4 S at 2.42 Å [SnS₄ tetrahedron, angles 96 to 117°]", "S": "1 Zn at 2.39 Å, 1 Sn at 2.42 Å (Zn–S–Sn 84°) and 4 Tl (2 at 3.32 and 2 at 3.34 Å)"}, "shortest_distances_of_other_pairs_Å": {"Zn–Sn": 3.2, "Tl–Zn": 3.89, "Tl–Sn": 3.89}, "lowest_mixture_of_other_formulas": [{"formula": "Tl2SnS3", "space_group": "Pnma", "share_of_atoms": 0.75, "formation_energy_eV_per_atom": -0.519, "structure_is_from": "our own calculations"}, {"formula": "ZnS", "space_group": "F-43m", "share_of_atoms": 0.25, "formation_energy_eV_per_atom": -0.973, "structure_is_from": "the Materials Project"}], "energy_above_that_mixture_meV_per_atom": 30}, "notes_on_the_results": {"notes": ["Through its 8 S, Tl shares faces with 2 Tl, edges with 4 Tl, 2 Zn and 2 Sn, and corners with 8 Tl, 4 Zn and 4 Sn. Through its 4 S, Zn shares edges with 4 Tl and 2 Sn, and corners with 8 Tl. Through its 4 S, Sn shares edges with 4 Tl and 2 Zn, and corners with 8 Tl.", "The formation energy is relative to hcp Tl, hcp Zn, grey Sn and orthorhombic S₈.", "The Tl₂SnS₃ in the mixture lies 18 meV per atom below a measured form, which is in space group C2/m (COD 1540278).", "No moments survive from a start with parallel spins.", "The band gap is direct, at the zone-boundary point k = (1, 0, 0). Here k is in the reciprocal axes of the conventional cell."]}, "run_times": {"relaxation_and_ground_state": ["The learned potential PET-MAD, first guess at the structure, which DFT may not use (8 atoms): 12 s on 4 vCPUs (AMD EPYC).", "Our DFT code, r²SCAN+rVV10 single point, 2 runs (8 atoms): 4 s (3×3×3 k-mesh) and 7 s (45 k-points, spin-polarised) on 4 vCPUs (Intel Xeon 6975P-C).", "Our DFT code, r²SCAN+rVV10 relaxation, 2 runs (8 atoms): 8 s (45 k-points, 6 steps) and 15 s (192 k-points, 4 steps) on 4 vCPUs.", "Our DFT code, r²SCAN+rVV10 single point with band energies, 2 runs (8 atoms, 45 k-points): 10 s (bands at 3 k-points) and 13 s (bands at 36 k-points) on 4 vCPUs (Intel Xeon).", "Our DFT code, r²SCAN+rVV10+SOC single point with band energies (8 atoms, 3×3×3 k-mesh, bands at 9 k-points): 14 s on 4 vCPUs (Intel Xeon 6975P-C).", "Our DFT code, r²SCAN+rVV10+SOC single point with band energies (8 atoms, 3×3×3 k-mesh, with a search for the band edges over many further k-points): 3 s on one H100 GPU.", "Together these used 5.5 vCPU-minutes and 3 s of an H100."]}}